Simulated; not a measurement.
{"formula": "Au6ZnGe", "space_group": "I4/mmm", "property": "band gap", "method": {"name": "HSE06, without phonons or spin–orbit coupling", "program": "dft", "known_error": "In our tests HSE06 closed several narrow gaps, of up to 0.3 eV, and an optical one of 0.75 eV. A zero can also be false where the real crystal has a lower symmetry."}, "structure": {"cell": {"a": 4.968, "c": 11.334}, "sites": [["Au", "4e", 0, 0, 0.2434], ["Au", "8g", 0, 0.5, 0.1222], ["Zn", "2a", 0, 0, 0], ["Ge", "2b", 0, 0, 0.5]], "relaxed_in": "r²SCAN", "starting_structure": "a calculated one from the Alexandria database"}, "values": {"band_gap_eV": 0.0, "band_gap_with_spin_orbit_eV": null}, "ground_state": {"method": "r²SCAN", "program": "dft", "energy_above_hull_meV_per_atom": 86, "band_gap_eV": 0.0, "band_gap_with_spin_orbit_eV": 0.0, "magnetic_order": "none"}, "notes_on_the_results": {"notes": ["HSE06 with spin–orbit coupling wasn't run, since so plain a metal would have no gap with it either.", "The remaining notes are on the crystal's structure and ground state.", "The crystal's relaxation began in space group Fmmm with 8 atoms in the primitive cell, and ended within 0.03 Å of the higher symmetry of space group I4/mmm."]}, "run_times": {"this_property": ["HSE06 single point with band energies (8 atoms, 128 k-points, bands at 6 k-points): 27 s on 16 vCPUs (AMD EPYC)."]}}